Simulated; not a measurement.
{"formula": "HfAg", "space_group": "P4/nmm", "property": "surface energy and work function", "of": {"face": "(1 0 0)", "termination": "half a plane of HfAg, with HfAg at 1.71 Å beneath it as cut"}, "method": {"name": "r²SCAN on a slab", "program": "dft", "known_error": "In our r²SCAN tests, work functions were 0.2 eV too low on average and up to 0.7 (37 faces of 16 crystals), and five elements' mean surface energies within 21% of measurement; compounds' are untested."}, "notes": ["The surface stress is rough: in our test on one face of a metal, it went from 0.8 to 1.9 N/m with the mesh and the thickness.", "The cut leaves half of one plane on each side, and a face that ends in a whole plane can have very different values.", "The cut breaks 22.2 Hf–Ag (2.91 to 3.12 Å), 17.7 Hf–Hf (3.06 to 3.42 Å) and 8.9 Ag–Ag (2.85 Å) bonds per nm², for the two new faces together.", "The slab is bare and stoichiometric. A learned potential (PET-OMat) chose its cut and starting positions, from which r²SCAN relaxed it. A reconstruction may have been missed, and no other thickness was tried.", "The values leave out spin–orbit coupling."], "values": {"surface_energy_J_per_m2": 2.01, "work_function_eV": 3.44, "tensile_surface_stress_averaged_over_directions_N_per_m": 2.3, "outer_atoms_move_out_from_slab_middle_A": {"Ag": -0.05, "Hf": -0.22}}, "structure": {"origin_choice": 2, "cell": {"a": 3.423, "c": 6.592}, "sites": [["Hf", "2c", 0.25, 0.25, 0.1415], ["Ag", "2c", 0.25, 0.25, 0.6145]], "relaxed_in": "r²SCAN", "starting_structure": "a calculated one from the Materials Project", "slab": {"atoms": 40, "thickness_A": 17.1, "surface_cell": {"a": 3.42, "b": 13.18, "gamma": 90.0}}}, "ground_state": {"method": "r²SCAN", "program": "dft", "energy_above_hull_meV_per_atom": 0, "magnetic_order": "none"}, "notes_on_the_results": {"notes": ["Another cut of this face gives 1.92 J/m²."]}, "run_times": {"this_property": ["The learned potential PET-OMat, first guess at the structure, which DFT may not use (4 atoms): 10 s on 4 vCPUs (AMD EPYC).", "The learned potential PET-OMat, screening and relaxations of candidate slabs, 3 runs (at most 112 atoms): from 23 s (1 face) to 2.1 min (14 faces) on 16 vCPUs (AMD EPYC), summing to 3.0 min.", "r²SCAN relaxation in a fixed cell (8 atoms, 121 k-points, cell with vacuum, 4 steps): 18 s on 4 vCPUs (AMD EPYC).", "r²SCAN relaxation in a fixed cell, 4 runs (cell with vacuum): from 41 s (20 atoms, 66 k-points, 6 steps) to 3.5 min (40 atoms, 33 k-points, 5 steps) on 16 vCPUs (AMD EPYC), summing to 8.1 min.", "r²SCAN single point, 6 runs: from 25 s (8 atoms, 256 k-points, cell with vacuum) to 75 s (8 atoms, 1,408 k-points) on 4 vCPUs (AMD EPYC), summing to 4.4 min.", "r²SCAN single point, 4 runs (cell with vacuum): from 38 s (20 atoms, 144 k-points) to 3.2 min (40 atoms, 80 k-points) on 16 vCPUs (AMD EPYC), summing to 7.7 min.", "Together these used 5.3 vCPU-hours.", "These runs were for 5 cuts of its faces together."]}}